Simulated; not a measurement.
{"formula": "Ti5Si3", "space_group": "P6_3/mcm", "property": "Bader charges", "method": {"name": "r²SCAN, with Bader's analysis of the density", "program": "our DFT code", "known_error": "In our tests on over 100 crystals, our DFT code's and VASP's mean charges of an element differed by 0.01 e in the median, and by about 0.3 e at most, in perchlorates, where our DFT code's match a calculation with all the electrons."}, "notes": ["A Bader charge is not an oxidation state: in a salt it's usually smaller, and in an alloy it also counts how the atoms share the space.", "Our own script averages the atoms' charges, and gives any maximum of the density on a bond between two like atoms of a non-metal or metalloid to those atoms.", "Electrons between the atoms, as in an electride, count as an atom's unless the density has a maximum there."], "values": {"mean_charges_e": {"Ti": 1.14, "Si": -1.89}, "mean_basin_volumes_Å3": {"Ti": 11.4, "Si": 21.8}}, "structure": {"cell": {"a": 7.446, "c": 5.109}, "sites": [["Ti", "4d", "1/3", "2/3", 0], ["Ti", "6g", 0.2505, 0, 0.25], ["Si", "6g", 0.608, 0, 0.25]], "relaxed_in": "r²SCAN", "starting_structure": "a measured one from the Crystallography Open Database"}, "ground_state": {"method": "r²SCAN", "program": "our DFT code", "energy_above_hull_meV_per_atom": 0, "magnetic_order": "none"}, "run_times": {"this_property": ["Our DFT code, r²SCAN single point with Bader charges (16 atoms, 490 k-points): 22 s on 4 vCPUs (AMD EPYC)."]}}